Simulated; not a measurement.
{"material": "amorphous Si₆₀B₃₂Al₈ oxynitride with 50% N", "family": "silicate glasses and oxynitrides", "design": {"base": "Si", "second": "Al", "second_percent": 8, "third": "B", "third_percent": 32, "fourth": null, "fourth_percent": 0, "nitrogen": 50}, "nominal_atomic_percent": {"Al": 3.28, "B": 13.11, "N": 29.51, "O": 29.51, "Si": 24.59}, "method": "One cell of this glass, which learned potentials quenched from the melt and DFT then relaxed. One cell's values scatter about the glass's. Springs kept the hot anions from pairing. So fast a quench leaves more disorder than a real glass has, and the composition may really crystallise or unmix. VASP then calculated the cells in r²SCAN+rVV10 at one k-point, without spin. A learned potential proposes how the ions follow a strain or a field, and directions in which it slides are pinned. That can leave one cell's modulus a fifth too high. The moduli are Voigt's averages, an upper bound. Neighbours are counted within 1.32 times the cation's usual distance to its three nearest anions, and their means are over the cations. The mean bond length averages each kind of bond's median. The formation energy is from the elements' crystals and molecules, with no correction. The electrons' responses are plain r²SCAN's. The spectrum is of independent electrons on a finer mesh, with the empty bands raised by HSE06's shift. Tauc's line is fitted where α is 30,000 to 200,000 per cm, and no gap is given where it ends well below the cells' lowest transitions. The index is at 633 nm, from ε∞ in a finite field, with that spectrum's dispersion.", "check_against_measurements": {"summary": "Against measurements on dense films and bulk glasses of oxides and oxynitrides, this method's mean error, and its root-mean-square error in a change, were: density 1% low and 5% (45 cases); Young's modulus 18% low and 21% (29 cases); index 1% high and 3% (34 cases); dielectric constant κ 3% low and 37% (76 cases); Tauc gap 13% low and 23% (31 cases, and 1 with no value). Over amorphous materials of all sorts, they were 1% high and 2% for 50 bond lengths, and 1% high and 13% for 53 coordination numbers. No formation energy or thermal conductivity was compared.", "properties": {"density": {"bar": "met", "least_change_taken_as_resolved": "12%"}, "Young's modulus": {"bar": "missed, with an error in a change of 21% (23% among films), against a bar of 11% and 64% for predicting no change", "least_change_taken_as_resolved": "26%"}, "refractive index": {"bar": "missed, with an error in a change of 4.1% among films, against a bar of 3.5% and 19% for predicting no change", "least_change_taken_as_resolved": "7%"}, "dielectric constant κ": {"bar": "missed, with an error in a change of 37% (45% among films), against a bar of 15% and 90% for predicting no change", "least_change_taken_as_resolved": "57%"}, "Tauc gap": {"bar": "missed, with an error in a change of 23%, against a bar of 9% and 39% for predicting no change", "least_change_taken_as_resolved": "26%"}, "mean bond length": {"bar": "missed, with an error in a change of 2.7% among films, against a bar of 2% and 22% for predicting no change", "least_change_taken_as_resolved": "4%"}, "mean coordination number": {"bar": "missed, with an error in a change of 13% (15% among films), against a bar of 10% and 69% for predicting no change", "least_change_taken_as_resolved": "17%"}}}, "caution": "Some of these results are doubtful; see the notes after them.", "atoms_in_the_cell": {"Al": 4, "B": 13, "N": 29, "O": 30, "Si": 24}, "density_g_per_cm3": 2.621, "youngs_modulus_gpa": 155.616, "mean_coordination": 3.659, "mean_bond_length_angstrom": 1.64, "formation_energy_ev_per_atom": -1.873, "bulk_modulus_gpa": 112.91, "shear_modulus_gpa": 61.252, "hse06_gap_between_levels_at_gamma_ev": 0.288, "failures": ["It gave no response to a field. Its gap in r²SCAN is under 0.25 eV, which is too narrow for a finite field."], "structure_from_the_learned_potential": {"cubic_cell_side_angstrom": 10.465, "positions_angstrom": {"Al": [[5.812, 6.356, 5.375], [3.881, 7.735, 6.598], [4.761, 3.976, 6.408], [8.04, 1.951, 2.156]], "B": [[1.714, 5.641, 9.687], [6.105, 8.675, 4.385], [6.666, 6.882, 2.639], [10.137, 1.25, 0.109], [1.128, 6.71, 5.529], [3.74, 8.832, 4.424], [0.727, 9.916, 1.651], [1.583, 9.065, 6.131], [9.784, 3.598, 7.534], [7.564, 4.294, 6.583], [3.102, 5.275, 5.444], [1.897, 6.018, 3.356], [0.977, 3.057, 3.394]], "N": [[10.213, 10.344, 0.727], [1.67, 5.506, 5.989], [9.246, 2.255, 0.66], [2.804, 8.88, 5.469], [3.15, 5.673, 3.968], [4.269, 5.882, 6.33], [0.538, 1.392, 9.37], [7.098, 6.744, 1.261], [1.416, 2.921, 2.195], [6.836, 9.783, 4.977], [8.812, 3.595, 6.442], [6.881, 8.147, 3.295], [3.379, 9.204, 0.406], [1.722, 4.221, 10.108], [4.919, 8.079, 4.905], [6.379, 2.458, 1.531], [0.996, 6.884, 4.113], [0.695, 3.308, 7.352], [8.144, 3.139, 3.679], [6.986, 7.409, 6.443], [3.168, 3.693, 5.626], [0.386, 8.883, 8.908], [9.578, 9.149, 4.28], [6.511, 4.43, 5.601], [3.911, 4.101, 1.789], [0.912, 7.814, 6.451], [0.452, 3.221, 4.647], [0.906, 10.317, 6.597], [6.006, 5.674, 3.374]], "O": [[4.096, 6.945, 1.944], [1.606, 5.567, 2.083], [6.797, 1.248, 9.554], [3.756, 9.407, 3.177], [9.534, 3.808, 8.865], [6.261, 9.156, 10.437], [6.427, 9.736, 7.785], [7.286, 3.822, 9.975], [9.437, 7.645, 0.236], [8.776, 9.572, 6.783], [2.406, 6.594, 10.388], [9.32, 6.794, 7.699], [4.794, 2.847, 9.904], [4.902, 6.981, 10.062], [4.369, 0.441, 8.917], [1.759, 0.243, 2.017], [1.002, 6.095, 8.638], [9.247, 5.052, 0.723], [5.187, 2.606, 7.386], [9.286, 6.875, 2.697], [9.325, 1.174, 5.229], [0.708, 8.621, 2.125], [2.76, 2.344, 8.391], [7.353, 5.046, 7.701], [4.065, 1.222, 1.927], [3.648, 8.45, 8.186], [8.012, 0.274, 2.619], [8.459, 9.821, 9.395], [7.299, 7.154, 9.155], [5.311, 3.032, 3.741]], "Si": [[1.34, 2.916, 8.914], [3.273, 9.718, 9.129], [8.861, 3.728, 10.321], [9.692, 9.123, 10.124], [8.8, 6.527, 1.195], [3.299, 10.249, 1.867], [10.373, 7.922, 3.352], [4.307, 5.518, 2.74], [6.893, 10.137, 9.292], [7.232, 9.128, 6.513], [2.181, 4.154, 1.367], [4.309, 2.037, 8.583], [1.113, 10.402, 8.397], [7.969, 9.554, 3.664], [1.534, 3.823, 5.952], [4.833, 2.641, 2.194], [6.328, 2.588, 10.339], [9.249, 2.783, 4.958], [6.655, 3.951, 3.966], [9.848, 10.184, 5.738], [6.372, 7.52, 10.383], [0.306, 7.425, 7.992], [3.628, 7.467, 0.47], [7.735, 6.611, 7.727]]}}, "structure_relaxed_by_dft": {"cubic_cell_side_angstrom": 10.464, "positions_angstrom": {"Al": [[5.819, 6.371, 5.375], [3.883, 7.773, 6.568], [4.787, 3.978, 6.374], [8.038, 1.954, 2.154]], "B": [[1.735, 5.645, 9.687], [6.113, 8.697, 4.386], [6.678, 6.917, 2.637], [10.145, 1.247, 0.132], [1.147, 6.735, 5.543], [3.762, 8.864, 4.418], [0.737, 9.903, 1.672], [1.589, 9.072, 6.119], [9.761, 3.565, 7.527], [7.554, 4.293, 6.595], [3.081, 5.254, 5.442], [1.874, 5.971, 3.333], [0.957, 2.998, 3.351]], "N": [[10.234, 10.339, 0.739], [1.601, 5.453, 5.922], [9.255, 2.253, 0.674], [2.799, 8.894, 5.44], [3.139, 5.575, 3.96], [4.216, 5.888, 6.304], [0.541, 1.391, 9.367], [7.103, 6.739, 1.263], [1.451, 2.875, 2.173], [6.848, 9.79, 4.993], [8.788, 3.569, 6.443], [6.88, 8.181, 3.282], [3.372, 9.219, 0.406], [1.719, 4.227, 10.104], [4.931, 8.091, 4.909], [6.378, 2.479, 1.533], [1.054, 6.889, 4.111], [0.679, 3.281, 7.331], [8.123, 3.137, 3.681], [7.001, 7.404, 6.45], [3.135, 3.691, 5.628], [0.386, 8.879, 8.91], [9.58, 9.125, 4.293], [6.504, 4.451, 5.604], [3.912, 4.12, 1.795], [0.936, 7.805, 6.466], [0.423, 3.183, 4.607], [0.914, 10.318, 6.589], [6.007, 5.7, 3.382]], "O": [[4.059, 6.966, 1.972], [1.568, 5.523, 2.087], [6.787, 1.258, 9.551], [3.819, 9.432, 3.167], [9.573, 3.78, 8.872], [6.249, 9.168, 10.45], [6.424, 9.739, 7.8], [7.301, 3.828, 9.972], [9.454, 7.643, 0.251], [8.787, 9.557, 6.8], [2.386, 6.6, 10.424], [9.335, 6.766, 7.731], [4.799, 2.884, 9.892], [4.888, 6.989, 10.078], [4.345, 0.477, 8.925], [1.767, 0.222, 2.071], [1.079, 6.099, 8.593], [9.268, 5.053, 0.715], [5.18, 2.615, 7.357], [9.299, 6.838, 2.719], [9.298, 1.154, 5.231], [0.714, 8.6, 2.14], [2.764, 2.406, 8.367], [7.362, 5.042, 7.716], [4.057, 1.249, 1.903], [3.63, 8.472, 8.157], [8.046, 0.285, 2.625], [8.463, 9.824, 9.415], [7.298, 7.17, 9.159], [5.289, 3.054, 3.752]], "Si": [[1.329, 2.925, 8.909], [3.283, 9.724, 9.139], [8.876, 3.723, 10.326], [9.699, 9.121, 10.136], [8.804, 6.519, 1.199], [3.313, 10.262, 1.873], [10.366, 7.909, 3.355], [4.342, 5.539, 2.721], [6.897, 10.142, 9.304], [7.234, 9.131, 6.528], [2.175, 4.131, 1.349], [4.305, 2.068, 8.577], [1.105, 10.4, 8.388], [7.972, 9.561, 3.67], [1.464, 3.753, 5.91], [4.837, 2.648, 2.199], [6.33, 2.603, 10.336], [9.207, 2.758, 4.958], [6.647, 3.968, 3.965], [9.844, 10.17, 5.74], [6.37, 7.527, 10.393], [0.315, 7.417, 8.005], [3.611, 7.484, 0.482], [7.742, 6.609, 7.741]]}}, "notes_on_the_results": {"known_limit": "Over the 6 cells of amorphous Si₆₀B₃₂Al₈ oxynitride with 50% N, 11 of the 79 B atoms have only two neighbours. The learned potential's fast quench often leaves such atoms, so boron's coordination here, and the properties that depend on it, needn't be a real glass's. "}, "run_times": ["melt and quench on the learned potential PET-MAD-S 1.6 (with VASP's single points, to correct its pressure), 6 runs (100 atoms): 7,061 to 8,335 s each on 4 vCPUs (AMD EPYC).", "r²SCAN+rVV10 relaxation in VASP, 6 runs (100 atoms): 189 to 403 s each on 16 vCPUs (AMD EPYC, Intel Xeon).", "r²SCAN response to a field in VASP, 3 runs (100 atoms): 613 to 1,052 s each on 16 vCPUs (AMD EPYC, Intel Xeon).", "r²SCAN+rVV10 force constants in VASP, 3 runs (100 atoms): 433 to 782 s each on 16 vCPUs (AMD EPYC, Intel Xeon).", "r²SCAN+rVV10 elastic constants in VASP, 5 runs (100 atoms): 484 to 852 s each on 16 vCPUs (AMD EPYC).", "HSE06 levels in VASP, 4 runs (100 atoms): 88 to 829 s each on 16 vCPUs (AMD EPYC, Intel Xeon).", "r²SCAN optical spectrum in VASP, 4 runs (100 atoms): 343 to 610 s each on 16 vCPUs (AMD EPYC).", "r²SCAN response to a field in VASP, with no result: 75 s on 16 vCPUs (AMD EPYC).", "r²SCAN response to a field in VASP (again, by damped steps, as the Born charges had missed their sum rule) (100 atoms): 1,534 s on 16 vCPUs (AMD EPYC).", "r²SCAN+rVV10 elastic constants in VASP, with no result: 1,385 s on 16 vCPUs (Intel Xeon)."]}